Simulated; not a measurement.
{"formula": "FeOF", "space_group": "Pmc2_1", "property": "orbital make-up of the electronic states", "method": {"name": "r²SCAN+U (U = 2.5 eV on Fe), with Löwdin's projections of the states", "program": "our DFT code", "known_error": "In our tests on eleven compounds of Cr to Ni, VASP's U, which acts on other orbitals than our DFT code's, gave the d states 1 to 9 points more of the valence edge, in one made the lowest empty state another band's, and moved the d states' centre up by up to 0.4 eV and the anion's p down by up to 0.6 in the five where those were compared, while another choice of orbitals often changes a share by 10 to 60% of itself."}, "notes": ["Our DFT code projects the states on free atoms' orbitals, made orthogonal by Löwdin's method, and our own script averages over energy, so counts and shares are approximate.", "A shell's centre is the mean energy of the middle 80% of its filled states, over all its element's atoms, and its marks are the means around their 10% and 90% points. Its count includes its share of the bonds, so a formally empty shell has one too.", "What a shell has below the lowest energy that is counted, as in the 2s bands of N, O and F, is left out, so its count can be short.", "Energies are from the valence-band top, and states are counted down to −12 eV. A shell may have gaps between its marks, so its centre is a mean and needn't be a level. Weight in a distant band can pull a mark far out, and the centre too.", "The U lowers the filled states of the shell that it acts on and raises the empty ones, so these figures depend on its size.", "The shares of the highest filled and the lowest empty state are means over any states that are degenerate with them. Those within 0.3 eV can differ, since a flatter band nearby can outweigh that state.", "The rest of the states lies in shells that aren't named, such as most elements' outer s, or in no orbital, as between the atoms. Most metals' empty p shells aren't projected on, so their neighbours' counts and shares take in part of that weight.", "The remaining notes are on the crystal's structure and ground state.", "In our tests on oxides, the gap in r²SCAN with a U missed measured ones by 0.5 eV on average, and was about as often too wide as too narrow.", "r²SCAN+U can choose the wrong magnetic order, or give one to a crystal that really has none."], "structure": {"cell": {"a": 3.041, "b": 6.584, "c": 6.584}, "sites": [["Fe", "2a", 0, 0.2271, 0], ["Fe", "2b", 0.5, 0.2363, 0.4586], ["O", "2a", 0, 0.2605, 0.2834], ["O", "2b", 0.5, 0.0492, 0.9812], ["F", "2a", 0, 0.2625, 0.6806], ["F", "2b", 0.5, 0.4458, 0.9796]], "relaxed_in": "r²SCAN+U (U = 2.5 eV on Fe)", "starting_structure": "a calculated one from the Materials Project"}, "values": {"filled_shells": {"Fe 3d": {"electrons_per_atom": 5.6, "centre_eV": -5.46, "lower_mark_eV": -7.0, "upper_mark_eV": -1.5}, "O 2p": {"electrons_per_atom": 5.1, "centre_eV": -2.36, "lower_mark_eV": -5.8, "upper_mark_eV": -0.4}, "F 2p": {"electrons_per_atom": 5.7, "centre_eV": -4.15, "lower_mark_eV": -6.4, "upper_mark_eV": -2.4}}, "shares_within_0.3_eV_of_the_valence_band_top_percent": {"O 2p": 69, "Fe 3d": 22, "F 2p": 7, "the rest": 2}, "shares_within_0.3_eV_of_the_conduction_band_bottom_percent": {"Fe 3d": 92, "O 2p": 5, "F 2p": 2, "the rest": 1}, "shares_of_the_highest_filled_state_percent": {"O 2p": 74, "Fe 3d": 17, "F 2p": 7, "the rest": 2}, "shares_of_the_lowest_empty_state_percent": {"Fe 3d": 92, "O 2p": 4, "the rest": 4}}, "ground_state": {"method": "r²SCAN+U", "program": "our DFT code", "energy_above_hull_meV_per_atom": 4, "magnetic_order": "ferrimagnetic"}, "notes_on_the_results": {"notes": ["The remaining notes are on the crystal's structure and ground state.", "Its opposed Fe moments are equal, as in an antiferromagnet, and it counts as ferrimagnetic only because no symmetry relates their sites."]}, "run_times": {"this_property": ["Our DFT code, r²SCAN+U single point with density of states (12 atoms, 128 k-points, 1,458-point k-mesh for the density of states, spin-polarised): 67 s on 16 vCPUs (AMD EPYC)."]}}